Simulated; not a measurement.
{"formula": "Hf2MnCu", "space_group": "P4/mmm", "property": "orbital make-up of the electronic states", "method": {"name": "r²SCAN, with Löwdin's projections of the states", "program": "our DFT code", "known_error": "In our tests on 61 crystals, our DFT code and VASP agreed within 0.05 eV on a centre and 1 point on a share nine times in ten, but another choice of orbitals often changes a share by 10 to 60% of itself, and typically moves a centre by 0.1 eV, or by 0.3 for an early metal's d and 0.7 for a metal's p."}, "notes": ["Our DFT code projects the states on free atoms' orbitals, made orthogonal by Löwdin's method, and our own script averages over energy, so counts and shares are approximate.", "A shell's centre is the mean energy of the middle 80% of its filled states, over all its element's atoms, and its marks are the means around their 10% and 90% points. Its count includes its share of the bonds, so a formally empty shell has one too.", "Energies are from the Fermi level, and states are counted down to −12 eV, or −17 for Hf 5d. A shell may have gaps between its marks, so its centre is a mean and needn't be a level. Weight in a distant band can pull a mark far out, and the centre too.", "Densities of states are of both spins, and are converged to about 5%, except beside narrow peaks and in dips. Those at the Fermi level are averaged over about 0.1 eV, so beside a steep edge they take in its tail.", "The rest of the states lies in shells that aren't named, such as most elements' outer s, or in no orbital, as between the atoms. Most metals' empty p shells aren't projected on, so their neighbours' counts and shares take in part of that weight.", "These states are calculated without spin–orbit coupling, which would split Hf 5d.", "The remaining notes are on the crystal's structure and ground state.", "r²SCAN can give a metal moments that are too large, or that the real one lacks, and can choose the wrong order."], "values": {"filled_shells": {"Hf 5d": {"electrons_per_atom": 3.2, "centre_eV": -2.17, "lower_mark_eV": -4.4, "upper_mark_eV": -0.4}, "Mn 3d": {"electrons_per_atom": 5.7, "centre_eV": -2.52, "lower_mark_eV": -3.7, "upper_mark_eV": -0.7}, "Cu 3d": {"electrons_per_atom": 9.6, "centre_eV": -3.55, "lower_mark_eV": -4.2, "upper_mark_eV": -2.5}}, "states_at_the_fermi_level_per_eV_per_atom": 0.71, "mean_states_per_eV_per_atom_in_ranges_from_the_fermi_level": {"−1.5 to 0 eV": 0.79, "−0.3 to 0 eV": 0.77, "0 to 0.3 eV": 0.71, "0 to 1.5 eV": 0.79}, "shares_at_the_fermi_level_percent": {"Hf 5d": 47, "Mn 3d": 24, "Cu 3d": 4, "the rest": 24}, "states_at_the_fermi_level_per_eV_per_atom_of_its_element": {"Hf 5d": 0.67, "Mn 3d": 0.69, "Cu 3d": 0.12}}, "structure": {"cell": {"a": 3.19, "c": 6.798}, "sites": [["Hf", "2g", 0, 0, 0.2551], ["Mn", "1c", 0.5, 0.5, 0], ["Cu", "1d", 0.5, 0.5, 0.5]], "relaxed_in": "r²SCAN", "starting_structure": "a calculated one from the Alexandria database"}, "ground_state": {"method": "r²SCAN", "program": "our DFT code", "energy_above_hull_meV_per_atom": 81, "magnetic_order": "ferromagnetic"}, "notes_on_the_results": {"notes": ["Within 1.5 eV of the Fermi level the density of states, per eV and atom and averaged over about 0.1 eV, is highest (1.06) at −0.95 eV. It stays above half of that from −1.28 to +1.28 eV. Within 1.5 eV of the Fermi level it is lowest (0.43) at −1.45 eV."]}, "run_times": {"this_property": ["Our DFT code, r²SCAN single point with density of states (4 atoms, 726 k-points, 4,410-point k-mesh for the density of states, spin-polarised): 24 s on 16 vCPUs (AMD EPYC)."]}}